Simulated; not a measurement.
{"formula": "BaYCuSeS2", "space_group": "Cmcm", "property": "Seebeck coefficient against doping and temperature", "of": {"carriers": "holes"}, "method": {"name": "Boltzmann equation at a constant relaxation time, on HSE06's bands with spin–orbit coupling, as our own script fitted them to its levels and r²SCAN's", "program": "The DFT code and BoltzTraP2 26.3.1", "known_error": "In our only tests with gaps over 1 eV in r²SCAN, on three oxides and TiCoSb, whose gaps reach 2.2 eV, it fell short of all 14 measured coefficients, typically by a third. Our checks add no k-points between the lines that a note describes, so a value can occasionally be off by several times what they show, above all where many bands cross near an edge, as in a supercell."}, "notes": ["Each mass is that of one parabolic band with as many holes and the same conductivity or Seebeck coefficient.", "The values without an axis are for grains of all orientations side by side.", "While one sign of carrier conducts, the coefficient depends on how the relaxation time changes with energy, and not on its length. The second set of values has scattering in proportion to the density of states, which in doped crystals missed measurements by more, nearly always falling short, and sometimes had the wrong sign.", "Doping only moves the Fermi level in the static crystal's bands, which is crude at 10²¹ per cm³. Phonon drag and polarons are left out, and whether the crystal can be so doped or so heated isn't calculated.", "The remaining notes are on the crystal's structure and ground state.", "r²SCAN puts Cu's and Ag's filled d levels too high, so such a compound's gap is typically 0.6 to 1.1 eV too narrow, and can close."], "structure": {"cell": {"a": 4.056, "b": 13.781, "c": 10.526}, "sites": [["Ba", "4c", 0, 0.2439, 0.25], ["Y", "4a", 0, 0, 0], ["Cu", "4c", 0, 0.532, 0.25], ["Se", "4c", 0, 0.9259, 0.25], ["S", "8f", 0, 0.3732, 0.5679]], "relaxed_in": "r²SCAN", "starting_structure": "a calculated one from the Open Quantum Materials Database"}, "values": {"net_doping_per_cm3": [1e+18, 1e+19, 1e+20, 1e+21], "seebeck_coefficient_microvolt_per_K": {"300 K": [466, 274, 126, 51], "600 K": [602, 406, 228, 92], "900 K": [678, 480, 289, 124]}, "seebeck_coefficient_with_scattering_by_density_of_states_microvolt_per_K": {"300 K": [394, 203, 49, 22], "600 K": [501, 305, 128, 40], "900 K": [574, 377, 190, 58]}, "seebeck_coefficient_by_axis_microvolt_per_K": {"a": {"300 K": [457, 264, 113, 50], "600 K": [588, 392, 215, 95], "900 K": [670, 473, 284, 131]}, "b": {"300 K": [466, 273, 116, 24], "600 K": [580, 383, 201, 79], "900 K": [656, 459, 270, 130]}, "c": {"300 K": [484, 293, 149, 56], "600 K": [630, 434, 251, 92], "900 K": [692, 494, 300, 117]}}, "conductivity_over_relaxation_time_1e18_per_ohm_m_s": {"300 K": [0.038, 0.37, 3.1, 24], "600 K": [0.03, 0.29, 2.7, 22], "900 K": [0.025, 0.25, 2.4, 20]}, "conductivity_over_relaxation_time_by_axis_1e18_per_ohm_m_s": {"a": {"300 K": [0.067, 0.65, 5.0, 32], "600 K": [0.047, 0.47, 4.2, 31], "900 K": [0.038, 0.38, 3.6, 29]}, "b": {"300 K": [0.013, 0.13, 1.1, 4.9], "600 K": [0.0093, 0.091, 0.82, 4.7], "900 K": [0.007, 0.069, 0.65, 4.6]}, "c": {"300 K": [0.033, 0.33, 3.2, 34], "600 K": [0.032, 0.32, 3.2, 30], "900 K": [0.03, 0.3, 3.0, 26]}}, "undoped_seebeck_coefficient_microvolt_per_K": {"900 K": -346}, "undoped_seebeck_coefficient_with_scattering_by_density_of_states_microvolt_per_K": {"900 K": -780}, "undoped_seebeck_coefficient_by_axis_microvolt_per_K": {"a": {"900 K": -427}, "b": {"900 K": -771}, "c": {"900 K": null}}, "undoped_conductivity_over_relaxation_time_1e18_per_ohm_m_s": {"900 K": 2.8e-05}, "undoped_conductivity_over_relaxation_time_by_axis_1e18_per_ohm_m_s": {"a": {"900 K": 4.6e-05}, "b": {"900 K": 1.4e-05}, "c": {"900 K": 2.3e-05}}, "undoped_carriers_of_each_sign_per_cm3": {"900 K": 390000000000000.0}, "fermi_level_below_the_valence_band_top_eV": {"300 K": [-0.07, -0.01, 0.08, 0.25], "600 K": [-0.22, -0.1, 0.04, 0.24], "900 K": [-0.4, -0.22, -0.03, 0.21]}, "conductivity_mass_in_electron_masses": {"300 K": [0.75, 0.77, 0.92, 1.2], "600 K": [0.95, 0.96, 1.0, 1.3], "900 K": [1.1, 1.1, 1.2, 1.4]}, "seebeck_mass_in_electron_masses": {"300 K": [0.81, 0.83, 1.0, 1.7], "600 K": [1.2, 1.2, 1.3, 1.6], "900 K": [1.4, 1.4, 1.4, 1.6]}, "highest_power_factor_over_relaxation_time_1e10_W_per_m_K2_s": {"300 K": 7.7, "600 K": 21, "900 K": 32}, "doping_at_that_power_factor_per_cm3": {"300 K": 5e+20, "600 K": 5e+20, "900 K": 7e+20}, "seebeck_coefficient_at_that_power_factor_microvolt_per_K": {"300 K": 79, "600 K": 127, "900 K": 152}, "with_a_coefficient_of_at_least_100_microvolt_per_K": {"highest_power_factor_over_relaxation_time_1e10_W_per_m_K2_s": {"300 K": 6.4}, "doping_at_that_power_factor_per_cm3": {"300 K": 2e+20}, "seebeck_coefficient_at_that_power_factor_microvolt_per_K": {"300 K": 100}}, "gap_of_these_bands_eV": 1.95}, "ground_state": {"method": "r²SCAN", "program": "dft", "energy_above_hull_meV_per_atom": 21, "magnetic_order": "none"}, "notes_on_the_results": {"notes": ["The bands are r²SCAN's, corrected by a fit to HSE06's own levels at 36 k-points. Near the edges the fit misses a point that is left out of it by about 4 meV, on average.", "The bands have a gap of 1.95 eV, against a gap of 1.34 eV in r²SCAN with spin–orbit coupling.", "Within 0.3 eV of their top, the valence bands have maxima at Γ (one valley) and at Γ (one valley, 0.12 eV lower).", "The sums count the calculated bands' states within 1.2 eV of the band edges, with BoltzTraP2's limit on the Fermi function's argument (fd._FD_XMAX) set to 60. For the second set, our script finds the mean squared velocity at each energy in bins of 0.005 meV, on up to eight randomly shifted k-meshes.", "BoltzTraP2 interpolated the bands from 367 k-points that symmetry leaves distinct, and misses further points near the edges by about 1 meV. The crystal's lattice planes lie up to 10.5 Å apart, so each k-point near a band edge was put on a line of 12 across the zone, at right angles to those planes. As a check, the sums were repeated with lines of half as many, and with a Fourier series that is smoother from one line to the next, each time with other random shifts. That changes the given tables of Seebeck coefficients and conductivities by 4% or less, with a coefficient's size taken as at least 86 μV/K and at most 500. Any that it changes by over 5%, or doesn't give, is null, as is an axis's coefficient wherever its conductivity is. So is any mass or power factor that rests on one, or itself changes by over 10%, or whose best doping isn't settled.", "The undoped values hang on the gap, and the coefficient above all on the assumption that electrons and holes have the same relaxation time. At 900 K they hold only for a perfect crystal, since a real one's defects can outnumber so few carriers. At 300 and 600 K so few carriers cross the gap that they aren't given.", "The highest power factor is sought among the dopings of 10¹⁷ to 10²¹ per cm³ that give the coefficient the carriers' own sign, and leave the Fermi level within 0.5 eV of the gap. At 300 K its coefficient is under 100 μV/K in size, so the carriers' own conduction of heat would leave a poor thermoelectric."]}, "run_times": {"this_property": ["r²SCAN+SOC single point with band energies, 5 runs (12 atoms, 48 k-points): from 9 s (bands at 7 k-points) to 49 s (bands at 77 k-points) on 16 vCPUs, summing to 1.9 min.", "Gaussian-process model of a hybrid's correction to the bands, 3 runs: 1 to 2 s each on 4 vCPUs (AMD EPYC), summing to 5 s.", "HSE06+SOC single point with band energies, 2 runs (12 atoms, 12 k-points, light settings): 93 s (bands at 12 k-points) and 4.1 min (bands at 18 k-points) on 16 vCPUs (Intel Xeon).", "r²SCAN+SOC single point with band energies, 2 runs (12 atoms, 48 k-points, bands at 100 k-points): 46 to 54 s each on 16 vCPUs (Intel Xeon).", "BoltzTraP2, band interpolation and Boltzmann transport, 3 runs (12 atoms, 9 bands): from 9 s (367 irreducible k-points) to 11 s (259 irreducible k-points) on 4 vCPUs (AMD EPYC), summing to 31 s.", "BoltzTraP2, band interpolation and search for valleys (12 atoms, 9 bands, 173 irreducible k-points): 4 s on 4 vCPUs (AMD EPYC).", "Together these used 2.5 vCPU-hours."]}}